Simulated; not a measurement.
{"formula": "ScHf3C4", "space_group": "P2/c", "property": "relaxed structure and formation energy", "method": {"name": "r²SCAN", "program": "dft", "known_error": "On alloys and other crystals with few anions or none in our tests, it missed measured formation enthalpies by 0.05 eV per atom and volumes by 1.5% on average. Its competing phases and elements may have used any of our builds. Put on one zero, their energies agreed within 0.13 meV per atom in nine of ten, but about one magnetic run in fifty ended in another state."}, "notes": ["A learned potential took the relaxation's first steps, and DFT finished it. No distortion of lower symmetry was looked for, except any that an order of spins or orbitals brings, so the crystal may be unstable against one.", "The values with spin–orbit coupling rest on a further run, with no atom moved. All the others leave it out.", "The hull is built from a list of measured and predicted phases of these elements, in the same method. Most of those were relaxed by a learned potential and then loosely by DFT, which in a few left the potential's cell as it was.", "In our tests the cohesive energies of 22 transition metals missed by 0.4 eV per atom on average, and a compound carries its elements' errors in proportion.", "The states at the Fermi level are averaged over about 0.1 eV.", "A label such as Hf1 counts that element's sites, in the structure's order.", "The formation energy is relative to hcp Sc (ferromagnetic in r²SCAN, unlike the real metal; the moments lower that metal by about 40 meV per Sc atom), hcp Hf and graphite.", "Our list of phases has no other structure of this formula, so none was compared."], "structure": {"cell": {"a": 5.69, "b": 6.569, "c": 5.69, "beta": 109.51}, "sites": [["Sc", "2e", 0, 0.1241, 0.25], ["Hf", "2e", 0, 0.6261, 0.25], ["Hf", "2f", 0.5, 0.3738, 0.25], ["Hf", "2f", 0.5, 0.8762, 0.25], ["C", "4g", 0.2511, 0.3776, 0.5029], ["C", "4g", 0.2558, 0.1282, 0.9989]], "relaxed_in": "r²SCAN", "before_relaxation": {"source": "a calculated one from the Alexandria database", "space_group": "P2/c", "cell": {"a": 5.706, "b": 6.582, "c": 5.706, "beta": 109.59}, "sites": [["Sc", "2e", 0, 0.1242, 0.25], ["Hf", "2e", 0, 0.626, 0.25], ["Hf", "2f", 0.5, 0.374, 0.25], ["Hf", "2f", 0.5, 0.876, 0.25], ["C", "4g", 0.2511, 0.3776, 0.5027], ["C", "4g", 0.2554, 0.1281, 0.999]]}}, "values": {"formation_energy_eV_per_atom": -0.92, "energy_above_hull_meV_per_atom": 43, "cohesive_energy_eV_per_atom": 7.62, "band_gap_eV": 0.0, "states_at_fermi_level_per_eV_per_atom": 0.28, "unenhanced_sommerfeld_coefficient_mJ_per_K2_per_mol_of_atoms": 0.65, "density_g_per_cm3": 10.41, "volume_Å3_per_atom": 12.53, "magnetic_order": "none", "formation_energy_with_spin_orbit_eV_per_atom": -0.921, "band_gap_with_spin_orbit_eV": 0.0, "states_at_fermi_level_with_spin_orbit_per_eV_per_atom": 0.28, "dimensions_of_bonding": 3, "is_polar": false, "nearest_neighbours_Å": {"Hf–C": 2.29, "Sc–C": 2.34}, "neighbours": {"Sc": "6 C (2 at 2.34, 2 at 2.35 and 2 at 2.36 Å), 10 Hf (1 at 3.27, 8 at 3.28 and 1 at 3.30 Å) and 2 Sc at 3.28 Å [ScC₆ octahedron]", "Hf1": "6 C (2 at 2.31 and 4 at 2.32 Å), 4 Sc (1 at 3.27, 2 at 3.28 and 1 at 3.30 Å) and 8 Hf (2 at 3.28 and 6 at 3.29 Å) [HfC₆ octahedron]", "Hf2": "6 C (2 at 2.29, 2 at 2.31 and 2 at 2.33 Å), 10 Hf at 3.27 to 3.30 Å and 2 Sc at 3.28 Å [HfC₆ octahedron]", "Hf3": "6 C (2 at 2.29, 2 at 2.32 and 2 at 2.33 Å), 8 Hf at 3.27 to 3.30 Å and 4 Sc at 3.28 Å [HfC₆ octahedron]", "C1": "5 Hf (1 at 2.31, 2 at 2.32 and 2 at 2.33 Å) and 1 Sc at 2.35 Å", "C2": "4 Hf (2 at 2.29, 1 at 2.31 and 1 at 2.32 Å) and 2 Sc at 2.34 and 2.36 Å"}, "lowest_mixture_of_other_formulas": [{"formula": "HfC", "space_group": "Fm-3m", "share_of_atoms": 0.75, "formation_energy_eV_per_atom": -1.086, "structure_is_from": "the Materials Project"}, {"formula": "Sc15C19", "space_group": "P4/mnc", "share_of_atoms": 0.137, "formation_energy_eV_per_atom": -0.563, "structure_is_from": "the Materials Project"}, {"formula": "Sc4C3", "space_group": "I-43d", "share_of_atoms": 0.113, "formation_energy_eV_per_atom": -0.641, "structure_is_from": "the Materials Project"}], "energy_above_that_mixture_meV_per_atom": 43}, "notes_on_the_results": {"notes": ["Through its 6 C, Sc shares edges with 2 Sc and 10 Hf, and corners with 6 Hf. Through its 6 C, Hf1 shares edges with 4 Sc and 8 Hf, and corners with 6 Hf (Hf–C–Hf 178 to 179°). Through its 6 C, Hf2 shares edges with 2 Sc and 10 Hf, and corners with 4 Sc and 2 Hf (Hf–C–Hf 179°). Through its 6 C, Hf3 shares edges with 4 Sc and 8 Hf, and corners with 2 Sc and 4 Hf (Hf–C–Hf 178 to 179°).", "No lower state came from starting with parallel spins."]}, "run_times": {"relaxation_and_ground_state": ["The learned potential PET-MAD, first guess at the structure, which DFT may not use (16 atoms): 10 s on 4 vCPUs (AMD EPYC).", "r²SCAN single point, 2 runs (16 atoms): 22 s (48 k-points, spin-polarised) and 35 s (180 k-points, light settings) on 4 vCPUs.", "r²SCAN single point, 3 runs (16 atoms): from 9 s (180 k-points, spin-polarised, light settings) to 17 s (432 k-points) on 16 vCPUs (AMD EPYC), summing to 37 s.", "r²SCAN relaxation, 2 runs (16 atoms, 4 steps): 16 s (432 k-points) and 25 s (192 k-points) on 16 vCPUs.", "r²SCAN single point with band energies (16 atoms, 210 k-points, bands at 318 k-points): 22 s on 16 vCPUs (AMD EPYC).", "r²SCAN single point with density of states (16 atoms, 5×5×5 k-mesh, 10×10×10 k-mesh for the density of states): 13 s on 16 vCPUs (AMD EPYC).", "r²SCAN+SOC single point with density of states (16 atoms, 5×5×5 k-mesh, 10×10×10 k-mesh for the density of states): 78 s on 16 vCPUs (AMD EPYC).", "Together these used 55 vCPU-minutes."]}}